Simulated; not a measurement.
{"formula": "Ba2RhTaO6", "space_group": "P6_3/mmc", "property": "refractive index and optical absorption", "method": {"name": "r²SCAN by independent particles, moved to HSE06's gap, without excitons, local fields, phonons or spin–orbit coupling", "program": "dft", "known_error": "In our tests on 54 crystals with direct gaps over 1.2 eV, it missed the refractive index measured below the gap by 3% on average, while Abbe numbers were about a quarter too high, and absorption near the edge was often only half the measured."}, "notes": ["If this gap lies between the filled and the empty d levels of Rh, excitations within that shell can absorb light far below it.", "The onsets share the error of HSE06's gap. In our tests on 13 compounds of Ru, Rh or Os without moments, to which it gave under 2.3 eV, HSE06's gap was always wider than the measured one, by 0.35 eV on average.", "The remaining notes are on the crystal's structure and ground state.", "In our tests on compounds of Rh, Ir, Pd, Pt or Au with oxygen or a halogen, the gap in r²SCAN was typically 30 to 50% narrower than HSE06's, which may itself be too wide."], "caution": "Some of these results are doubtful; see the notes after them.", "structure": {"cell": {"a": 5.759, "c": 19.156}, "sites": [["Ba", "2a", 0, 0, 0], ["Ba", "2c", "1/3", "2/3", 0.25], ["Ba", "4f", "1/3", "2/3", 0.6399], ["Rh", "4e", 0, 0, 0.1795], ["Ta", "4f", "1/3", "2/3", 0.0627], ["O", "6g", 0.5, 0, 0], ["O", "6h", 0.8487, 0.6974, 0.25], ["O", "12k", 0.1716, 0.3432, 0.1186]], "relaxed_in": "r²SCAN", "starting_structure": "a guess, made by putting other elements into another crystal's structure, and relaxing or resizing it with learned potentials"}, "values": {"refractive_index_at_long_wavelengths": 2.21, "electronic_permittivity": 4.89, "refractive_index_at_589_nm": 2.28, "refractive_index_at_589_nm_by_polarisation": {"across c": 2.26, "along c": 2.32}, "birefringence_at_long_wavelengths": 0.052, "birefringence_at_589_nm": 0.064, "abbe_number": 24, "onset_of_direct_absorption_at_1_per_μm_eV": 3.85, "onset_above_band_gap_eV": 0.17, "onset_of_direct_absorption_at_10_per_μm_eV": 4.4, "direct_absorption_at_589_nm_per_μm": 0, "efficiency_of_an_ideal_solar_cell_0.5_μm_thick_by_direct_absorption_percent": 0.2}, "ground_state": {"method": "r²SCAN", "program": "dft", "energy_above_hull_meV_per_atom": 0, "magnetic_order": "none"}, "notes_on_the_results": {"notes": ["Every transition is moved up by 1.49 eV, which makes the least direct gap 3.76 eV, as in HSE06. The band gap in HSE06 is 3.68 eV, and without phonons nothing is absorbed between the two.", "The transition across r²SCAN's least direct gap, at M, is weak: its Kane energy 2|p|²/m is 0.02 eV, as a mean over polarisations (0.00 across c and 0.05 along c). That is summed over the 2 transitions within about 0.03 eV of the lowest. The first transition at that point whose mean Kane energy is 1 eV or more lies 1.51 eV higher.", "Some polarisation reaches 1 per μm at 3.80 eV, and at 3.93 eV all of them do, a spread of 0.13 eV. By axis, it is first reached at 3.93 eV across c and 3.80 eV along c.", "Up to 11 eV, the mean ε₂, smoothed by 0.1 eV, has peaks of 3.5 at 5.3 eV, 6.8 at 6.8 eV and 6.9 at 8.0 eV.", "Spin–orbit coupling, which is left out, narrows the least direct gap by 0.06 eV, and may move the onsets by as much."]}, "run_times": {"this_property": ["HSE06 single point with band energies (40 atoms, 32 k-points, bands at 2 k-points): 57 s on 32 vCPUs (AMD EPYC).", "r²SCAN single point with independent-particle optics (40 atoms, 50 k-points, 370 bands, k·p interpolation between the k-points): 2.9 min on 4 vCPUs (AMD EPYC).", "r²SCAN single point with independent-particle optics (40 atoms, 50 k-points, 1 k-point for the optics, 137 empty bands): 59 s on 4 vCPUs (AMD EPYC).", "Together these used 46 vCPU-minutes."]}}